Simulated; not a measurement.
{"what": "Modifying a surface, as before an etch: added HBr, on bare Cu₂O(111)", "coverage": "3 HBr molecules in the cell, which is 2.4 per nm², or 3/4 for each (1×1) cell of the unreconstructed face", "series": "The coverage changes, through 1, 3, 6, 9 and 12 in the cell.", "method": "Plane-wave PAW DFT in our DFT code, with a smooth cutoff centred on 570 eV, a Γ-centred 2×2 mesh, a dipole correction, and Gaussian smearing of 0.02 eV, extrapolated to zero. Slabs and gases were relaxed in r²SCAN+rVV10. RPBE, rev-vdW-DF2 and HSE06 are single points on the r²SCAN+rVV10 structures and lattice, and of those only rev-vdW-DF2 has dispersion. The cell keeps the untreated lattice, so a modified layer can be strained. Energies have no zero-point, thermal or spin–orbit terms, and none is a barrier. Each slab's energy had a search for lower electronic states, spin-polarised ones included (a lighter one in HSE06). Each gas is the lowest of a few shapes, in each functional's own lowest spin, which needn't be the measured ground state.", "starting_surface": "Cu₆₄O₃₂, over 124.0 Å². The slab was cut from the bulk crystal, with 4 trilayers, of which the lowest 2 are held. Its back is bare and relaxed. This is the stoichiometric face, whose singly bonded Cu have sunk sideways, 1.6 Å from their sites, and move easily. A face without them may be more stable, and wasn't tried.", "search": "Basin hopping with short anneals, on the learned potentials PET-MAD-XS and PET-MAD-S (1.6), which have no spin, tried 5,771 structures, with the added atoms on the surface, in its bonds and beneath it. From the lowest, 400 more were tried on another learned potential. The lowest structures with other added elements were also tried here, first on a learned potential. The surface's own atoms could move, but none was added or lost. A structure didn't count if a molecule had come off (but for a hydride that hydrogen bonds hold), if two like added atoms had bonded, if one lay among the held atoms, or if it stood over 6 Å above the starting top. DFT calculated 21 of them and relaxed 15, with PET-MAD-S choosing the optimiser's steps. The lowest in this cell needn't be the real surface's form, nor one that it can reach.", "known_errors": "This surface's values haven't been checked against measurements. On elemental metals, r²SCAN+rVV10 overbound 14 measured adatoms by a mean 12% of their bonds (0.41 eV), and RPBE erred by 5%. Against nine measured enthalpies of reactions among main-group gases, the bare electronic energies were off by a mean 2% (0.16 eV) in r²SCAN+rVV10, 8% in RPBE, 5% in rev-vdW-DF2 and 2% in HSE06. Against four of tungsten's fluorides, which also lack spin–orbit coupling, r²SCAN+rVV10 overbound by a mean 7% (0.9 eV). Removal energies haven't been checked against measurements, and aren't etch rates. They can jump by several eV between coverages, with how well the hole heals. Of about 1,600 whose remaining atoms another calculation also reached, a fifth were over 10% lower with the rest in its lowest known form. RPBE's removal energies can be far below the others'. In one test each on Si, TiN and HfO₂, relaxing the slabs in RPBE at its own volume raised them by 1, 5 and 19% (up to 0.65 eV), which closed under a fifth of that difference. A second search, twice as hard and from another seed, ended over 0.05 eV a cell above or below the first in 3 of 78 plain overlayers, and in 33 of 76 rebuilt layers. Those 33 differed by a median 3% of the mean reaction energy (0.04 eV), and four by over 10%. On the same structures and one k-point, VASP differed from our DFT code by a mean 0.7% in both 173 reaction energies (0.01 eV) and 100 removal energies (0.03 eV). Lower structures can still have been missed. A rebuilt layer's shift of levels depends on the structure that its search ended in, which all the methods share. In 76 such layers a second search moved it by a mean 22% (0.24 eV) in r²SCAN+rVV10, and by up to 2 eV, with a change of sign. It moved 78 plain overlayers' shifts by a mean 4%, and seven of those by 0.05 to 0.5 eV. ", "doubts": ["Some of these results are doubtful; see the notes after them."], "lowest_structure_in_r²SCAN+rVV10": "Back bonds broken in the cell: 14. Added atoms that lie beneath a neighbour, other than H on N, O or a halogen: 0. Atoms other than H, N, O, S and halogens that lie over 1.2 Å from the starting places that they best match: 5 Cu (up to 5.1 Å; 1 lifted by over 1.5 Å, and at most 1.6). Still whole: 0 of the 3 HBr. New bonds among the surface's own atoms: 19 Cu–Cu and 2 Cu–O.", "reaction_energies_eV (negative is downhill)": [{"reaction": "HBr(g) → HBr(surface, split or whole)", "mean_from_the_starting_surface": {"r²SCAN+rVV10": -2.32, "RPBE": -1.68, "rev-vdW-DF2": -2.1, "HSE06": -1.93}, "methods_on_its_sign": "they agree", "mean_from_1_to_3_in_the_cell": {"r²SCAN+rVV10": -2.22, "RPBE": -1.43, "rev-vdW-DF2": -1.96, "HSE06": -2.05}}], "taking_off_an_atom": {"about": "The energy to take one atom of the surface into the gas, alone or with ligands from within 5 Å. PET-MAD-S ranked up to 12 unlike atoms that have enough within that reach, mostly with only their own and the nearest others, and DFT relaxed what the easiest of those left behind. That had no further search, so each value is an upper bound on its reaction's energy in this cell. A lone atom was taken from a modified site. Bonds and moves are net changes, since a like atom can drop into the hole. Only these products were tried.", "from_this_surface": [{"leaves_as": "CuBr(g)", "its_unpaired_electrons_in_r²SCAN+rVV10": 0, "energy_eV": {"r²SCAN+rVV10": 3.24, "RPBE": 1.65, "rev-vdW-DF2": 2.65, "HSE06": 2.28}, "methods_on_the_sign": "they agree", "bonds_cut": {"Cu–O": 1, "Cu–Cu": 5}, "its_ligands": "It had 1 of its 1 ligand already.", "atoms_tried": 12, "largest_move_of_the_rest_Å": 0.26, "doubts": ["Some of these results are doubtful; see the notes after them."], "notes_on_the_results": {"doubts": ["It has little or no gap in r²SCAN+rVV10, and the mesh was chosen for a slab with one.", "In r²SCAN+rVV10 the program warned of: unconfirmed state.", "In RPBE the program warned of: unconfirmed state.", "In rev-vdW-DF2 the program warned of: unconfirmed state."]}}, {"leaves_as": "H₂O(g)", "its_unpaired_electrons_in_r²SCAN+rVV10": 0, "energy_eV": {"r²SCAN+rVV10": 1.17, "RPBE": 0.6, "rev-vdW-DF2": 1.06, "HSE06": 1.07}, "methods_on_the_sign": "they agree", "bonds_cut": {"Cu–O": 2, "O–H": 1}, "net_bonds_gained_by_the_rest": {"Cu–O": 1, "Cu–Br": 2, "Cu–Cu": -3}, "its_ligands": "It had 1 of its 2 ligands, and took 1 from other atoms.", "atoms_tried": 4, "largest_move_of_the_rest_Å": 2.92, "doubts": ["Some of these results are doubtful; see the notes after them."], "notes_on_the_results": {"doubts": ["It has little or no gap in r²SCAN+rVV10, and the mesh was chosen for a slab with one."]}}]}, "the_modified_layer": {"about": "All in r²SCAN+rVV10, as means over each group. For the surface's own atoms, two numbers are the values before and after the modification. Bonds are judged by distance. A back bond joins two of the starting surface's atoms, other than H and terminal groups, and counts as broken once it's 25% longer or another atom has gone into it. ICOHP (more negative for a stronger covalent bond, and not a bond energy) and the bond order ICOBI come from our DFT code's own, still provisional projection, and compare only between bonds of the same elements. Bader's charges are left out where their basins are in doubt. Löwdin's depend on the projection, and show only trends.", "added_atoms": [{"atoms": "2 Br, bonded to 2 Cu", "height_over_those_Å": 1.32, "Bader_charge_e": -0.42, "Löwdin_charge_e": -0.38, "Br–Cu": {"length_Å": 2.357, "range_Å": [2.25, 2.53], "ICOHP_eV": -2.08, "ICOBI": 0.34}}, {"atoms": "1 Br, bonded to 1 Cu", "height_over_those_Å": 2.19, "Bader_charge_e": -0.54, "Löwdin_charge_e": -0.51, "Br–Cu": {"length_Å": 2.219, "ICOHP_eV": -2.98, "ICOBI": 0.5}}, {"atoms": "3 H, bonded to 1 O", "height_over_those_Å": 0.52, "Bader_charge_e": 0.61, "Löwdin_charge_e": 0.41, "H–O": {"length_Å": 0.977, "ICOHP_eV": -9.24, "ICOBI": 0.75}}], "lowest_and_highest_added_atom_over_the_starting_top_Å": [-0.78, 1.45], "mean_distance_to_the_nearest_like_added_atom_Å": {"H": 2.97, "Br": 4.66}, "the_surface's_atoms": [{"atoms": "3 Cu, bonded to 1 Br of the added atoms", "rise_Å": 0.48, "Bader_charge_e": [0.32, 0.51], "change_of_Löwdin_charge_e": 0.14, "back_bonds_an_atom": {"before": 5.0, "kept": 3.7, "broken": 1.3, "new": {"Cu": 1.3}}, "kept_back_bonds": {"to": "Cu, O", "length_Å": [2.373, 2.557], "ICOHP_eV": [-1.27, -1.06], "ICOBI": [0.208, 0.141]}}, {"atoms": "1 lifted Cu, bonded to 2 Br of the added atoms", "rise_Å": 1.64, "Bader_charge_e": [0.63, 0.57], "change_of_Löwdin_charge_e": 0.03, "back_bonds_an_atom": {"before": 5.0, "kept": 1.0, "broken": 4.0, "new": {"Cu": 3.0, "O": 1.0}}, "kept_back_bonds": {"to": "Cu", "length_Å": [2.703, 2.925], "ICOHP_eV": [-0.75, -0.06], "ICOBI": [0.144, 0.042]}}, {"atoms": "3 O, bonded to 1 H of the added atoms", "rise_Å": 0.27, "Bader_charge_e": [-1.1, -1.18], "change_of_Löwdin_charge_e": 0.14, "back_bonds_an_atom": {"before": 3.3, "kept": 1.7, "broken": 1.7, "new": {"Cu": 0.7}}, "kept_back_bonds": {"to": "Cu", "length_Å": [1.829, 1.905], "ICOHP_eV": [-2.93, -2.39], "ICOBI": [0.372, 0.292]}}], "broken_back_bonds_in_the_cell": 14}, "levels_eV": {"about": "The edges are the highest filled and lowest empty levels on the mesh, from the vacuum over the top face. The whole slab's are often states of its untreated back, so the upper half's take only levels with a third or more of their weight above about the starting slab's middle, and can jump by 1 eV or more as a level crosses that share. They are a thin slab's, which may be surface states, and aren't the bulk's ionisation energy or electron affinity.", "edges": {"r²SCAN+rVV10": {"before": {"whole_slab": [-5.18, -4.31], "upper_half": [-5.18, -4.31]}, "after": "little or no gap, with the Fermi level at -5.33"}, "HSE06": {"before": {"whole_slab": [-5.82, -3.77], "upper_half": [-5.82, -3.77]}, "after": {"whole_slab": [-5.92, -5.45], "upper_half": [-5.92, -5.45]}}}, "rise_of_the_vacuum_level_over_the_held_atoms'_potential": {"r²SCAN+rVV10": 0.38, "RPBE": 0.42, "rev-vdW-DF2": 0.32, "HSE06": 0.43}}, "other_structures": {"others_that_r²SCAN+rVV10_relaxed_to_within_0.01_to_0.2_eV_a_cell": 5, "some_with_other_sites_or_bonds (which needn't be the next lowest)": [{"r²SCAN+rVV10_energy_above_this_one_eV_a_cell": 0.06, "added_atoms": "3 H bonded to 1 O; 2 Br bonded to 2 Cu; 1 Br bonded to 1 Cu. Broken bonds of the surface's own: 15. New ones: 22."}, {"r²SCAN+rVV10_energy_above_this_one_eV_a_cell": 0.07, "added_atoms": "3 H bonded to 1 O; 2 Br bonded to 2 Cu; 1 Br bonded to 1 Cu. Broken bonds of the surface's own: 15. New ones: 20."}, {"r²SCAN+rVV10_energy_above_this_one_eV_a_cell": 0.1, "added_atoms": "3 H bonded to 1 O; 2 Br bonded to 1 Cu; 1 Br bonded to 2 Cu. Broken bonds of the surface's own: 12. New ones: 19."}]}, "structure": {"about": "Relaxed in r²SCAN+rVV10, in Cartesian Å, and without its 48 deepest atoms.", "cell": [[11.965, 0.0, 0.0], [-5.982, 10.362, 0.0], [0.0, 0.0, 28.0]], "added": ["Br 4.84 9.98 12.02", "Br 0.86 9.92 12.02", "H 3.99 6.50 12.01", "Br -3.00 5.33 12.00", "H -0.47 4.53 11.14", "H -0.16 6.11 9.80"], "others": ["O 3.09 6.67 11.69", "Cu 2.78 8.59 11.51", "O 5.76 3.71 10.23", "O -3.13 9.03 10.22", "O -0.31 4.41 10.19", "Cu 2.96 6.13 9.93", "Cu 6.24 0.01 9.89", "Cu 11.34 0.03 9.88", "Cu 8.64 5.50 9.81", "Cu 1.09 3.27 9.75", "Cu -4.63 8.15 9.74", "Cu -1.72 8.03 9.74", "Cu 7.29 2.89 9.73", "Cu 5.80 5.44 9.73", "Cu 4.20 2.99 9.72", "Cu 2.68 0.37 9.71", "Cu -1.72 3.23 9.69", "Cu 8.77 0.02 9.57", "O -0.12 7.06 9.52", "O 8.89 1.97 9.51", "O 2.55 2.20 9.51", "O 5.73 7.27 9.50", "Cu 1.53 8.22 9.44", "Cu 4.07 8.29 9.41", "O 2.74 5.58 8.18", "O 5.74 0.36 8.14", "O 11.71 0.43 8.11", "O 8.69 5.56 7.96", "Cu 8.84 2.05 7.68", "Cu 5.80 7.26 7.67", "Cu 2.68 2.15 7.67", "Cu -0.19 7.15 7.66", "Cu -0.25 2.19 7.51", "Cu 4.23 4.69 7.49", "Cu 5.74 2.10 7.49", "Cu -1.74 9.86 7.47", "Cu 1.27 9.87 7.47", "Cu -4.71 9.93 7.47", "Cu 4.23 9.90 7.44", "Cu 2.77 7.30 7.44", "Cu 1.29 4.70 7.42", "Cu -3.23 7.33 7.41", "Cu 7.17 4.67 7.38", "Cu -1.76 4.70 7.36", "O -0.23 3.88 6.74", "O -3.24 9.06 6.73", "O 5.67 3.80 6.72", "O 2.74 9.02 6.71"]}, "notes_on_the_results": {"doubts": ["It has little or no gap in r²SCAN+rVV10, and the mesh was chosen for a slab with one."]}, "run_times": ["r²SCAN+rVV10 relaxation of the starting surface in our DFT code, with other functionals' single points (96 atoms): 4,288 s on 16 vCPUs (Intel Xeon).", "r²SCAN+rVV10 relaxations of a gas in our DFT code, with other functionals' single points, 3 runs (2 to 3 atoms): 320 to 800 s each on 8 vCPUs (AMD EPYC, Intel Xeon).", "relaxations with the treatment undone, on the learned potential PET-MAD-S (1.6): 45 s on 16 vCPUs (AMD EPYC 9755).", "HSE06 single points in our DFT code, from r²SCAN+rVV10's states (96 atoms): 1,711 s on 32 vCPUs (AMD EPYC).", "basin hopping on the learned potentials PET-MAD-XS and PET-MAD-S (1.6), 2 runs (102 atoms): 1,697 to 1,734 s each on 16 vCPUs (AMD EPYC, Intel Xeon).", "random changes to structures, with no calculation, 2 runs: 8 to 9 s each on 4 vCPUs (AMD EPYC).", "relaxations with a learned potential, and not DFT, 4 runs (102 atoms): 2 to 48 s each on one shared H100.", "r²SCAN+rVV10 relaxations of a coverage's candidates in our DFT code, with other functionals' single points, 2 runs (102 atoms): 3,176 to 11,492 s each on 16 vCPUs (AMD EPYC, AMD EPYC 9755).", "r²SCAN+rVV10 relaxations of the surfaces that products leave behind, in our DFT code, with other functionals' single points (100 atoms): 8,416 s on 16 vCPUs (AMD EPYC).", "HSE06 single points in our DFT code, from r²SCAN+rVV10's states (99 atoms): 217 s on one H100."]}